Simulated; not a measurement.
{"material": "amorphous B₅₃Si₄₇ oxynitride with 32% N", "nominal_atomic_percent": {"B": 21.24, "N": 19.18, "O": 40.75, "Si": 18.83}, "how_its_cells_were_made": "The learned potential PET-MAD-S 1.6 cooled 6 melts of about 101 atoms (starting temperature 3900 to 4300 K) at 110 to 120 K/ps, with its pressure corrected to DFT's, to 45% of their starting temperature, and then to 300 K in a few ps. VASP, in r²SCAN+rVV10 without spin, then relaxed each glass's atoms and volume at 0 K. Springs kept the hot anions from pairing. So fast a quench leaves more disorder than a real glass has, and the composition may really crystallise or unmix.", "caution": "Some of these results are doubtful; see the notes after them.", "cell": "Number 5 of 6. One cell's values scatter about the glass's.", "atoms_in_the_cell": {"B": 22, "N": 20, "O": 41, "Si": 19}, "structure": {"method": "A learned potential's quench, last relaxed in r²SCAN+rVV10 by our DFT code.", "cubic_cell_side_angstrom": 11.175, "positions_angstrom": {"B": [[4.28, 10.3, 10.02], [2.23, 1.81, 3.08], [7.42, 9.81, 8.25], [2.53, 4.43, 10.34], [5.89, 7.34, 4.01], [4.57, 5.19, 9.3], [6.09, 9.87, 3.51], [0.63, 3.15, 6.89], [0.44, 6.7, 8.95], [8.06, 0.9, 8.11], [5.67, 0.71, 8.46], [11.08, 1.62, 2.82], [3.3, 0.06, 8.01], [4.68, 0.25, 6.04], [7.78, 1.57, 0.15], [11.16, 10.92, 4.48], [1.18, 9.23, 1.06], [6.47, 9.82, 5.97], [3.83, 6.21, 3.09], [5.69, 3.35, 8.25], [10.23, 7.22, 6.78], [10.51, 5.81, 1.34]], "N": [[7.29, 9.15, 6.99], [4.48, 0.01, 8.88], [6.96, 0.07, 8.29], [6.78, 9.75, 0.64], [8.35, 2.87, 0.13], [1.47, 2.51, 6.19], [3.4, 0.52, 6.65], [10.7, 2.83, 10.21], [3.62, 5.38, 10.35], [9.21, 1.49, 8.12], [6.49, 1.38, 0.74], [9.33, 7.56, 5.79], [11.01, 6.95, 7.73], [8.63, 0.57, 10.73], [5.43, 11.01, 2.81], [4.97, 6.39, 3.8], [1.5, 9.74, 11.03], [6.03, 8.52, 3.01], [3.12, 1.43, 4.09], [9.59, 4.73, 1.06]], "O": [[1.48, 7.52, 9.36], [10.25, 7.07, 0.87], [6.83, 10.03, 4.68], [7.84, 5.41, 10.15], [2.08, 10.83, 8.54], [9.24, 8.32, 3.04], [8.04, 9.34, 9.38], [3.75, 5.48, 1.88], [2.18, 1.28, 10.51], [4.44, 10.72, 0.14], [11.01, 0.19, 9.71], [11.02, 3.83, 7.68], [5.26, 7.28, 0.55], [5.24, 2.56, 2.81], [10.46, 9.81, 4.84], [5.22, 10.21, 6.37], [0.03, 5.6, 9.73], [2.06, 3.77, 0.31], [6.74, 7.33, 5.15], [6.44, 4.25, 1.02], [0.98, 8.6, 2.14], [5.38, 1.1, 5.2], [5.67, 2.01, 8.05], [9.39, 9.35, 0.53], [10.48, 2.07, 1.69], [1.91, 4.05, 9.18], [2.72, 7.48, 0.49], [0.19, 7.38, 4.2], [3.73, 9.05, 9.76], [7.72, 6.52, 7.63], [0.97, 2.3, 3.34], [4.55, 3.98, 8.64], [4.34, 2.7, 0.29], [6.87, 4.04, 8.14], [2.6, 6.83, 3.43], [1.09, 0.06, 5.18], [5.56, 6.1, 9.06], [10.67, 0.45, 3.38], [2.56, 1.53, 1.79], [0.48, 5.76, 2.11], [7.71, 7.32, 1.2]], "Si": [[5.66, 2.82, 1.26], [9.98, 3.12, 0.58], [9.14, 8.05, 1.45], [10.06, 8.31, 4.43], [2.23, 1.18, 5.57], [0.27, 4.05, 9.26], [2.4, 8.36, 10.34], [5.75, 11.04, 1.1], [6.34, 8.19, 1.37], [4.81, 1.24, 3.69], [3.93, 6.36, 0.56], [8.2, 10.08, 10.87], [1.39, 11.17, 9.96], [1.12, 7.03, 2.94], [9.86, 1.33, 9.66], [7.94, 4.5, 0.33], [7.7, 7.58, 6.39], [7.05, 5.55, 8.73], [2.78, 2.31, 0.42]]}}, "density": {"method": "The volume that VASP's r²SCAN+rVV10 gave after the learned potential's quench.", "known_error": "It was 4% from the measured density (root mean square) in 45 oxide glasses and dense films.", "caution": "Some of these results are doubtful; see the notes after them.", "g_per_cm3": 2.03, "notes_on_the_results": {"caution": ["In this cell, 9.1% of the volume lies over 2.2 Å from any atom, where another cell of this glass has 1%. Such holes can put the density, the conductivity and the dielectric constants far under a dense film's."]}}, "thermal_conductivity": {"method": "Calculated by the harmonic theory of Allen and Feldman, in r²SCAN+rVV10 without spin, by our plane-wave PAW DFT code. That relaxed the cell's atoms again at its volume, to 0.003 eV/Å, and found its force constants by perturbation theory, at 500 eV and Γ. They were interpolated to 4×4×4 wavevectors, with the long-ranged forces of the Born charges. A mode's diffusivity sums its couplings to the others by the heat flux, and we gave that sum's delta function a Gaussian's standard deviation of 1.8 meV, which is four spacings of the lower half of the modes. The modes have Bose–Einstein statistics, and the structure is frozen at every temperature. Anharmonicity, the long free paths of sound waves, any electrons' heat and a film's interfaces are left out.", "known_error": "It usually reads low, and it failed its check on films. For about 55 bulk oxide glasses at room temperature, it gave a median 0.8 of the measured value, and 0.65 to 1.1 for eight in ten. About a quarter of those were measured as diffusivities, which we multiplied by our own heat capacities. For 19 oxide and nitride films the median was 0.8 too, but that range was 0.5 to 1.6, and it predicted the changes between one laboratory's films no better than assuming none. In–Zn and In–Ga–Zn oxides read 0.45 to 0.75, and no oxide of Hf or Zr could be checked. Other temperatures are nearly unchecked, and the cold values can be much lower still, as Si₃N₄'s was at 100 K.", "at_300_k_w_per_m_k": 0.761, "along_x_y_and_z_at_300_k_w_per_m_k": [0.776, 0.694, 0.813], "by_temperature_w_per_m_k": {"100 K": 0.34, "150 K": 0.491, "200 K": 0.605, "250 K": 0.692, "300 K": 0.761, "400 K": 0.859, "500 K": 0.924, "600 K": 0.969}}, "dielectric_response": {"method": "Perturbation theory in r²SCAN+rVV10 by our DFT code, on a shifted 2×2×2 mesh, with the ions' part from the harmonic modes at Γ. One soft mode can dominate that part in a cell.", "known_error": "These weren't themselves checked against measurements. In 356 oxide cells both constants were a median 2% above those of a method in VASP, whose static constant erred by about 25% against measured oxides. That one was 1.6 to 1.8 times too high for five of nine films with much La or Zr, and only 0.4 to 0.6 of the four highest measured constants, those of Nb₂O₅, SrTa₂O₆, LaLuO₃ and a bismuth borate.", "electronic_dielectric_constant": 2.47, "static_dielectric_constant": 4.17, "mean_born_charges_e": {"B": 2.07, "N": -1.96, "O": -1.67, "Si": 3.27}}, "notes_on_the_results": {"caution": ["In this cell, as last relaxed in r²SCAN+rVV10 by our DFT code, boron has only two neighbours within 2 Å at 4 of 22 sites. The learned potential's fast quench often leaves such atoms, which a real glass needn't have. In r²SCAN+rVV10, cells with them typically have a harmonic mode at 1,800 to 2,100 cm⁻¹, which cells without them lack."]}, "run_times": ["r²SCAN+rVV10 relaxation, perturbation theory with a field and Allen–Feldman sums in our DFT code (102 atoms): 368 s on 16 vCPUs (AMD EPYC)."]}